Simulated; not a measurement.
{"formula": "CdV2O6", "space_group": "C2/m", "property": "point defect", "of": {"defect": "O vacancy", "site": ["O", "4i", 0.3338, 0, 0.8706]}, "method": {"name": "HSE06 supercell at one k-point, with the atoms held where r²SCAN left them after a search in PBEsol, and corrected for its size", "program": "VASP 6.6.1, with our DFT code for the band gap and the permittivities, and pydefect 0.10.1 for the correction", "known_error": "Seven anion vacancies' levels were 0.5 eV from measured ones on average."}, "notes": ["In such a compound of V, HSE06's gap may be too wide as well as too narrow, and the levels' depths err with it.", "The remaining notes are on the crystal's structure and ground state.", "In our tests on thirteen oxides of pentavalent V, the gap in r²SCAN was from 13% narrower than the measured one to 30% wider, and more often wider."], "caution": "Some of these results are doubtful; see the notes after them.", "structure": {"cell": {"a": 9.403, "b": 3.538, "c": 6.979, "beta": 112.48}, "sites": [["Cd", "2a", 0, 0, 0], ["V", "4i", 0.1863, 0, 0.6398], ["O", "4i", 0.0298, 0, 0.6976], ["O", "4i", 0.3051, 0, 0.4361], ["O", "4i", 0.3338, 0, 0.8706]], "relaxed_in": "r²SCAN", "starting_structure": "a measured one from the Crystallography Open Database"}, "values": {"host_band_gap_eV": 3.69, "stable_charges": [2, 1, 0], "further_charges_may_be_stable": true, "transition_levels": [{"charges": "+2/+1", "above_valence_band_eV": 1.89, "below_conduction_band_eV": 1.8}, {"charges": "+1/0", "above_valence_band_eV": null, "below_conduction_band_eV": null}]}, "ground_state": {"method": "r²SCAN", "program": "our DFT code", "energy_above_hull_meV_per_atom": 0, "magnetic_order": "none"}, "notes_on_the_results": {"notes": ["Charges from +2 to 0 were calculated, in a supercell of 72 atoms whose images lie 9.9 Å apart. There, at one mean-value k-point, away from Γ, VASP relaxed six defect structures with PBEsol, and then, with r²SCAN, the best at each charge that the defect held. A relaxation stops, often at its first step in the second functional, once it is predicted to gain under 4 meV more in the first or 8 meV in the second, and that gain is counted. One that runs out of steps may have up to 50 meV left. The size correction (after Kumagai and Oba) uses a static permittivity of 9 to 27 by axis. Of three sites it is on the one that is lowest at a charge of +2, by 0.38 and 0.88 eV in PBEsol. Its other charges were started only there, and on another site its levels may differ.", "VASP then ran HSE06 on four of the defect's structures and on the perfect cell, with the atoms held. Those are the states that were stable in r²SCAN or might become so, and the hybrid hasn't tested any other charge. The valence-band top is the perfect cell's highest level, moved by r²SCAN's step from its k-point to the true top, and the gap of 3.7 eV is HSE06's by our DFT code.", "As the Fermi level rises through the gap, the defect's charge goes from +2 to +1, then 0. (+2/+1) lies 1.89 eV above the valence-band top and 1.80 eV below the conduction-band bottom. (+1/0) isn't settled: at a charge of 0, a further electron may well be held like the one before it, but this method can't show by how much. It isn't known whether the defect can turn negative.", "Counting from the valence-band top, the study from r²SCAN's energies, in the same gap, has (+2/+1) at 2.21 eV; (+1/0) not settled.", "At a charge of +2, its nearest V (at first 1.68 Å away) moves about 0.6 Å outwards. At a charge of +1, with one unpaired electron and 79% of the atoms' spin on one V, its nearest V (at first 1.68 Å away) moves about 0.65 Å outwards.", "At a charge of +1, HSE06 leaves a force of 1.6 eV/Å, net of any in the perfect cell, on an atom, so that state might gain up to some tenths of an eV by relaxing.", "These further numbers aren't settled. By HSE06's own states, at +2, +1 and 0, (+1/0) lies 0.26 eV inside the conduction band. The energy of so spread an electron depends on the cell. At its one k-point, the perfect crystal's lowest empty level lies 0.00 eV above the conduction-band bottom, and the electron gains up to 0.15 eV by exchange with itself.", "Another form of this crystal is 1 meV per atom lower, so this one may be unstable to a distortion that this supercell can't hold."]}, "run_times": {"this_property": ["Our DFT code, r²SCAN single point (9 atoms, 100 k-points): 6 s on 4 vCPUs (Intel Xeon 6975P-C).", "Our DFT code, HSE06 single point with band energies (9 atoms, 100 k-points, bands at 6 k-points): 36 s on 16 vCPUs (AMD EPYC).", "Our DFT code, r²SCAN single point with band energies (9 atoms, 225 k-points, bands at 4 k-points): 15 s on 4 vCPUs (Intel Xeon Platinum 8259CL).", "Our DFT code, r²SCAN DFPT Γ-point phonons, permittivity and Born charges with their ground state (9 atoms, 144 k-points, further k-points of its own for the field's response): 14 s on 16 vCPUs (AMD EPYC).", "pydefect, finite-size charge corrections, 13 runs: 2 to 3 s each on 4 vCPUs, summing to 33 s.", "Its runs, timed or not, include those on the perfect crystal, and the semilocal search for the defect's structures."]}}